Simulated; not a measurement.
{"formula": "CuAlSe2", "space_group": "I-42d", "property": "point defect", "of": {"defect": "Si on Al's site"}, "method": {"name": "HSE06 supercell at one k-point, with the atoms held where r²SCAN left them after a search in PBEsol, and corrected for its size", "program": "VASP 6.6.1, with our DFT code for the band gap and the permittivities, and pydefect 0.10.1 for the correction", "known_error": "Twenty donors' levels were 0.13 eV from measured ones on average, but the eight deeper than 0.1 eV were 0.3 off and the worst 1.2."}, "notes": ["Charges from +1 to −3 were calculated, in a supercell of 48 atoms whose images lie 10.4 Å apart. There, at one k-point, VASP relaxed 16 defect structures with PBEsol, and then, with r²SCAN, the best at each charge that the defect held. A relaxation stops, often at its first step in the second functional, once it is predicted to gain under 4 meV more in the first or 8 meV in the second, and that gain is counted. One that runs out of steps may have up to 50 meV left. The size correction (after Kumagai and Oba) uses a static permittivity of 8.8 to 9.0 by axis.", "Only the nearest neighbours are listed, so longer bonds may be left out.", "The remaining notes are on the crystal's structure and ground state.", "r²SCAN puts Cu's and Ag's filled d levels too high, so such a compound's gap is typically 0.6 to 1.1 eV too narrow, and can close."], "structure": {"cell": {"a": 5.595, "c": 11.046}, "sites": [["Cu", "4a", 0, 0, 0], ["Al", "4b", 0, 0, 0.5], ["Se", "8d", 0.2526, 0.25, 0.125]], "relaxed_in": "r²SCAN", "starting_structure": "a measured one from the Crystallography Open Database"}, "values": {"host_band_gap_eV": 2.28, "stable_charges": [1, -1], "further_charges_may_be_stable": true, "transition_levels": [{"charges": "+1/-1", "above_valence_band_eV": 1.81, "below_conduction_band_eV": 0.47}]}, "ground_state": {"method": "r²SCAN", "program": "our DFT code", "energy_above_hull_meV_per_atom": 0, "magnetic_order": "none"}, "notes_on_the_results": {"notes": ["VASP then ran HSE06 on three of the defect's structures and on the perfect cell, with the atoms held. Those are the states that were stable in r²SCAN or might become so, and the hybrid hasn't tested any other charge. The valence-band top is the perfect cell's highest level, moved by r²SCAN's step from its k-point to the true top, and the gap of 2.3 eV is HSE06's by our DFT code.", "As the Fermi level rises through the gap, the defect's charge goes from +1 to −1. (+1/−1) lies 1.81 eV above the valence-band top and 0.47 eV below the conduction-band bottom. It takes more than one electron at once, but there the charge 0 lies 0.08 eV higher, so near that a negative U isn't shown.", "Counting from the valence-band top, the study from r²SCAN's energies, in the same gap, has (+1/−1) at 1.77 eV.", "At a charge of +1, it has 4 Se at 2.33 Å, where Al had 4 Se at 2.40 Å. At a charge of −1, it has 3 Se at 2.45 to 2.51 Å, 2 Cu at 2.60 to 2.64 Å and 1 Al at 2.86 Å, where Al had 4 Se at 2.40 Å, and lies 1.7 Å off the site."]}, "run_times": {"this_property": ["Our DFT code, r²SCAN single point (8 atoms, 75 k-points): 9 s on 4 vCPUs (Intel Xeon).", "Our DFT code, HSE06 single point with band energies (8 atoms, 75 k-points, bands at 1 k-point): 74 s on 16 vCPUs (Intel Xeon).", "Our DFT code, r²SCAN single point with band energies (8 atoms, 147 k-points, bands at 4 k-points): 14 s on 4 vCPUs (Intel Xeon).", "Our DFT code, r²SCAN DFPT Γ-point phonons, permittivity and Born charges with their ground state (8 atoms, 5×5×5 k-mesh, 6×6×6 k-mesh for the field's response in a reduced basis): 4.8 min on 16 vCPUs (Intel Xeon).", "pydefect, finite-size charge corrections, 26 runs: 2 to 3 s each on 4 vCPUs (AMD EPYC), summing to 68 s.", "Its runs, timed or not, include those on the perfect crystal, and the semilocal search for the defect's structures."]}}